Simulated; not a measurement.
{"formula": "Sc3AlO6", "space_group": "R-3", "property": "infrared spectrum", "method": {"name": "r²SCAN, from the harmonic vibrations at Γ and the Born charges", "program": "dft", "known_error": "In our tests of r²SCAN on 200 measured infrared and Raman lines of 41 crystals, half of the frequencies were within 1.6% and nine in ten within 7%, soft ones worst, but no intensity was compared with a measurement."}, "notes": ["By symmetry, the optical modes are 9Ag + 9Eg, seen in Raman spectra alone; and 10Au + 10Eu, seen in infrared spectra alone.", "The lines are at their harmonic, transverse frequencies. Stability away from Γ wasn't calculated. Only some are described one by one, mostly the strongest. Intensities are areas, averaged over directions and for a mole of the formula as it's written. A relative one has the largest as 100, and is null where symmetry forbids the line. Brackets give the direction of the field that is absorbed. Only the main shares of the kinetic energy are given. A line with no motion named may still stretch bonds.", "The remaining notes are on the crystal's structure and ground state.", "The gap in r²SCAN is typically 20 to 30% too narrow, by our tests."], "caution": "Some of these results are doubtful; see the notes after them.", "values": {"infrared_active_lines": 20, "strongest_line_cm-1": 401, "its_intensity_km_per_mol": 1986, "total_intensity_km_per_mol": 9856, "highest_polar_longitudinal_frequency_cm-1": 762, "lines": [{"frequency_cm-1": 175, "symmetry": "Eu (⊥ c)", "relative_intensity": 0, "raman_active": false, "kinetic_energy": "Sc 67%, O 26%"}, {"frequency_cm-1": 337, "symmetry": "Eu (⊥ c)", "relative_intensity": 88, "raman_active": false, "kinetic_energy": "O 62%, Sc 33%"}, {"frequency_cm-1": 357, "symmetry": "Eu (⊥ c)", "relative_intensity": 10, "raman_active": false, "kinetic_energy": "O 53%, Sc 26%, Al 21%"}, {"frequency_cm-1": 366, "symmetry": "Au (∥ c)", "relative_intensity": 20, "raman_active": false, "kinetic_energy": "O 54%, Sc 38%"}, {"frequency_cm-1": 401, "symmetry": "Eu (⊥ c)", "relative_intensity": 100, "raman_active": false, "kinetic_energy": "O 74%, Sc 24%"}, {"frequency_cm-1": 417, "symmetry": "Au (∥ c)", "relative_intensity": 62, "raman_active": false, "kinetic_energy": "O 74%, Sc 15%"}, {"frequency_cm-1": 467, "symmetry": "Eu (⊥ c)", "relative_intensity": 84, "raman_active": false, "kinetic_energy": "Al 59%, O 28%", "motion": "stretches Al–O"}, {"frequency_cm-1": 494, "symmetry": "Au (∥ c)", "relative_intensity": 55, "raman_active": false, "kinetic_energy": "O 63%, Al 23%", "motion": "stretches Al–O"}, {"frequency_cm-1": 501, "symmetry": "Eu (⊥ c)", "relative_intensity": 37, "raman_active": false, "kinetic_energy": "O 50%, Al 47%", "motion": "stretches Al–O"}, {"frequency_cm-1": 709, "symmetry": "Ag", "relative_intensity": null, "raman_active": true, "kinetic_energy": "O 97%", "motion": "stretches Al–O"}], "all_absorbing_lines_cm-1": [175, 189, 253, 274, 331, 337, 357, 366, 395, 401, 417, 437, 467, 467, 494, 501, 557, 581, 666, 674], "their_relative_intensities": [0, 1, 0, 7, 7, 88, 10, 20, 4, 100, 62, 2, 84, 2, 55, 37, 0, 8, 4, 4]}, "structure": {"cell": {"a": 8.681, "c": 10.099}, "sites": [["Sc", "18f", 0.0422, 0.268, 0.205], ["Al", "3a", 0, 0, 0], ["Al", "3b", 0, 0, 0.5], ["O", "18f", 0.0269, 0.1845, 0.8843], ["O", "18f", 0.0263, 0.202, 0.4011]], "relaxed_in": "r²SCAN", "starting_structure": "a calculated one from the Alexandria database"}, "ground_state": {"method": "r²SCAN", "program": "dft", "energy_above_hull_meV_per_atom": 0, "magnetic_order": "none"}, "notes_on_the_results": {"notes": ["The second strongest line, at 337 cm⁻¹, is 88% as strong as the strongest, so a small error could make them change places.", "The Born charges, as means over directions and each element's atoms, are 3.63 for Sc, 3.13 for Al and −2.34 for O."]}, "run_times": {"this_property": ["r²SCAN DFPT Γ-point phonons, permittivity and Born charges with their ground state (20 atoms, 54 k-points): 6.2 min on 16 vCPUs (Intel Xeon)."]}}